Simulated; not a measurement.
{"molecule": "GaMe2(OSiH3)", "what": "The cross section and rate for the ionisation of dimethyl(siloxo)gallium by electrons, with its polarisability, in the gas", "formula": "C2H9GaOSi", "ligands": {"Me": "methyl", "OSiH3": "siloxo"}, "about": "Each species is calculated as one molecule in vacuum, in its lowest form found. Molecules are chosen to fill series, and some have never been made.", "series": ["The ions of MMe2(OSiH3), in the gas", "The ions of GaMe2X, in the gas", "The ions of GaMeₙ(OSiH3), in the gas"], "method": {"structure": "The lowest form found of the neutral, a singlet, from starts that the learned potential OrbMol-v2 proposed. It was relaxed in ωB97X-D3(BJ), in PySCF.", "cross_section": "The binary-encounter-Bethe (BEB) model of Kim and Rudd (Phys. Rev. A 50, 3954), a formula with no fitted constant, on the binding and kinetic energies of Hartree–Fock orbitals from PySCF 2.15.1. Those are in def2-TZVP. The level with the largest share (93%) of the orbital that ωB97X-D3(BJ)'s ion lacks is moved to ωB97M-V's vertical ionisation energy, as is any that lies above that, and the others keep Hartree–Fock's energies, which are often too deep. The rates depend strongly on those levels, so they're rougher than the peak. It's the total over all the ions that a collision gives, but leaves out excitation followed by autoionisation. Orbitals of like energies are listed together. Atoms beyond Ne have that basis uncontracted, and SBKJC core potentials, after Huo and Kim (Chem. Phys. Lett. 319, 576). Ionisation from those cores is left out.", "on_G₀W₀'s_levels": "The same sum, on ωB97X-D3(BJ)'s orbitals in that basis, with their binding energies from PySCF's G₀W₀ (density-fitted, by analytic continuation), and with no level moved. Each estimates a band of the photoelectron spectrum, without spin–orbit coupling, though beyond about 20 eV a real band often breaks up into satellites. Levels that DFT puts deeper than 40 eV only keep DFT's energies, and are marked so. A level's make-up is Löwdin's, in the free atoms' orbitals.", "dipole_and_polarisability": "ωB97M-V without its VV10 term, in PySCF, with all electrons in x2c-TZVPPall and diffuse functions. The polarisability is the electronic part alone, from the dipole in small static fields."}, "checks_against_measurements": ["On 13 measured peak cross sections of main-group molecules (etchants, CO2 and halides of Si, Ga, Ge and Sn), BEB on Hartree–Fock's levels is off by a mean of 1.54 Å² (20.6%), and it misses the limits that were set beforehand (20% in values, 50% in their differences, and 85% of those with the right sign). Its mean signed error is -9.8%, and its largest is 3.71 Å². Its differences between related molecules are 38% off, and 10 of the 11 that are clearly not zero have the right sign. On those 13, BEB on G₀W₀'s levels is off by 22.7%, and misses the limits too. On 7 more (alcohols, oxides of nitrogen and C2H2), which are too few to judge, the two are off by 12.5% and 20.6%, or 16.1% and 19.5% with a rough value for SiMe4.", "The rates, and the cross sections away from the peak, aren't checked.", "On 240 measured photoelectron bands up to 20 eV, of 50 small closed-shell molecules with no metal (matched in order), G₀W₀ is off by a mean of 0.24 eV (1.6%) and at most 1.0 eV, which passes the limit of 3% that was set beforehand. On 58 measured first bands of closed shells, many with heavy atoms, G₀W₀ is off by a mean of 0.15 eV (1.3%) and at most 0.5 eV, which passes the limit of 3% that was set beforehand. Radicals' aren't checked.", "On 16 measured polarisabilities (of hydrides, halides, three metallocenes and OsO4), ωB97M-V is off by a mean of 0.31 Å³ (3.6%), which passes the limit of 6% that was set beforehand, as do its trends. It had no case like this one, so this counts as unchecked."], "vertical_ionisation_energy_eV": {"ωB97M-V": 9.94, "PBE0-D3(BJ)": 9.57, "r²SCAN-D4": 9.33, "B2GP-PLYP-D3(BJ)": 9.91, "CCSD(T)": 10.04}, "Hartree–Fock_orbitals_[binding_eV,kinetic_eV,electrons]": [[10.8, 38.3, 2, "moved to the ionisation energy"], [11.8, 31.0, 4], [13.1, 34.3, 2], [14.3, 39.3, 4], [15.0, 27.0, 6], [15.1, 26.1, 2], [16.3, 33.9, 2], [19.3, 27.6, 2], [25.2, 37.7, 4], [31.7, 343.2, 10], [35.1, 95.6, 2], [122.9, 166.7, 6], [178.9, 88.6, 2], [305.1, 435.9, 4], [558.4, 794.4, 2]], "BEB_cross_section_Å²": {"10 eV": 0.00714, "12 eV": 0.28, "15 eV": 1.37, "20 eV": 4.59, "30 eV": 9.17, "50 eV": 13.0, "70 eV": 13.9, "100 eV": 13.6, "200 eV": 11.0, "500 eV": 6.62, "1000 eV": 4.1}, "its_peak": {"eV": 76, "Å²": 13.9}, "BEB_rate_coefficient_for_Maxwellian_electrons_m³_per_s": {"kT = 2 eV": {"value": 2.3e-16, "with_the_methods'_highest_and_lowest_ionisation_energies": [2.2e-16, 2.8e-16]}, "kT = 3 eV": {"value": 2.2e-15, "with_the_methods'_highest_and_lowest_ionisation_energies": [2.1e-15, 2.4e-15]}, "kT = 5 eV": {"value": 1.6e-14, "with_the_methods'_highest_and_lowest_ionisation_energies": [1.6e-14, 1.7e-14]}, "kT = 10 eV": {"value": 9e-14, "with_the_methods'_highest_and_lowest_ionisation_energies": [9e-14, 9.3e-14]}}, "on_G₀W₀'s_levels": {"G₀W₀_levels_[binding_eV,kinetic_eV,electrons,make-up]": [[10.2, 44.9, 2, "56% C 2p, 21% O 2p"], [10.9, 38.6, 2, "45% O 2p, 40% H 1s"], [11.2, 33.8, 2, "36% H 1s, 25% O 2p"], [12.4, 40.4, 2, "35% C 2p"], [13.1, 33.7, 2, "42% O 2p, 27% Si 3p"], [13.1, 38.7, 2, "47% O 2p, 21% H 1s"], [14.3, 26.9, 8, "57% C 2p, 35% H 1s"], [15.1, 33.5, 2, "29% O 2p"], [17.7, 27.6, 2, "34% Si 3s, 29% H 1s"], [22.2, 45.8, 2, "49% C 2s, 37% H 1s"], [22.3, 53.4, 2, "47% C 2s, 36% H 1s"], [26.1, 341.8, 10, "96% Ga 3d"], [29.5, 82.7, 2, "73% O 2s"], [105.1, 165.6, 6, "100% Ga 3p", "DFT's"], [156.0, 87.9, 2, "99% Ga 3s", "DFT's"], [279.3, 435.5, 4, "99% C 1s", "DFT's"], [522.1, 793.9, 2, "100% O 1s", "DFT's"]], "BEB_cross_section_Å²": {"12 eV": 0.369, "15 eV": 1.87, "20 eV": 5.46, "30 eV": 10.4, "50 eV": 14.4, "70 eV": 15.3, "100 eV": 14.9, "200 eV": 12.0, "500 eV": 7.28, "1000 eV": 4.51}, "its_peak": {"eV": 74, "Å²": 15.3}, "BEB_rate_coefficient_for_Maxwellian_electrons_m³_per_s": {"kT = 2 eV": 2.8e-16, "kT = 3 eV": 2.6e-15, "kT = 5 eV": 1.9e-14, "kT = 10 eV": 1e-13}, "agreement": "Its first level, at 10.18 eV, is 2% above ωB97M-V's vertical ionisation energy. Its peak is 10% above that on Hartree–Fock's levels, and its rate at kT = 3 eV is 21% above theirs."}, "in_ωB97M-V": {"dipole_moment_D": 2.38, "mean_polarisability_Å³": 12.4}, "atoms_in_ωB97X-D3(BJ)_Å": "Ga 0.000 0.000 0.000; C 0.187 -0.775 -1.782; H -0.402 -1.695 -1.912; H 1.246 -1.003 -1.977; H -0.131 -0.042 -2.539; C -1.036 -0.528 1.573; H -1.725 0.282 1.861; H -1.622 -1.443 1.402; H -0.363 -0.695 2.429; Si 1.237 2.556 1.412; O 0.987 1.497 0.206; H 2.690 2.670 1.716; H 0.730 3.907 1.041; H 0.538 2.136 2.664", "run_times": ["ωB97X-D3(BJ) relaxations of a neutral species, with its vibrations, and its single points in four functionals and with spin–orbit coupling, and its ions at that structure, its Hartree–Fock orbitals and its dipole in small fields, in PySCF (14 atoms): 440 s on 8 vCPUs (AMD EPYC).", "ωB97X-D3(BJ) single points of a neutral and its cation, with the neutral's Hartree–Fock orbitals and G0W0 levels, in PySCF (14 atoms): 122 s on 4 vCPUs (AMD EPYC)."]}